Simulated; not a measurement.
{"formula": "BiTaO4", "space_group": "Pnna", "property": "point defect", "of": {"defect": "Pb on Bi's site"}, "method": {"name": "HSE06 supercell at one k-point, with the atoms held where r²SCAN left them after a search in PBEsol, and corrected for its size", "program": "VASP 6.6.1, with our DFT code for the band gap and the permittivities, and pydefect 0.10.1 for the correction", "known_error": "Only two deep acceptors' levels were checked, which were 0.06 and 0.13 eV deeper than measured."}, "notes": ["Charges from +1 to −1 were calculated, in a supercell of 96 atoms whose images lie 11.3 Å apart. There, at one mean-value k-point, away from Γ, VASP relaxed nine defect structures with PBEsol, and then, with r²SCAN, the best at each charge that the defect held. A relaxation stops, often at its first step in the second functional, once it is predicted to gain under 4 meV more in the first or 8 meV in the second, and that gain is counted. One that runs out of steps may have up to 50 meV left. The size correction (after Kumagai and Oba) uses a static permittivity of 30 to 112 by axis.", "Spin–orbit coupling is left out, and could move a level in the 6p shell of Pb by half an eV or more, though hardly one in its 6s shell.", "Only the nearest neighbours are listed, so longer bonds may be left out.", "In such a compound of Bi and Ta, HSE06's gap may be too wide as well as too narrow, and the levels' depths err with it.", "The remaining notes are on the crystal's structure and ground state.", "With spin–orbit coupling a gap in r²SCAN is usually too narrow, so it needn't be nearer the real one than the gap without."], "caution": "Some of these results are doubtful; see the notes after them.", "structure": {"cell": {"a": 5.66, "b": 11.801, "c": 4.985}, "sites": [["Bi", "4c", 0.25, 0, 0.2209], ["Ta", "4d", 0.6361, 0.25, 0.25], ["O", "8e", 0.0849, 0.0977, 0.9123], ["O", "8e", 0.1435, 0.6959, 0.0058]], "relaxed_in": "r²SCAN", "starting_structure": "a measured one from the Crystallography Open Database"}, "values": {"host_band_gap_eV": 4.45, "stable_charges": null, "transition_levels": [{"charges": "+1/-1", "above_valence_band_eV": null, "below_conduction_band_eV": null}]}, "ground_state": {"method": "r²SCAN", "program": "our DFT code", "energy_above_hull_meV_per_atom": 0, "magnetic_order": "none"}, "notes_on_the_results": {"notes": ["VASP then ran HSE06 on four of the defect's structures and on the perfect cell, with the atoms held. Those are the states that were stable in r²SCAN or might become so, and the hybrid hasn't tested any other charge. The valence-band top is the perfect cell's highest level, moved by r²SCAN's step from its k-point to the true top, and the gap of 4.5 eV is HSE06's by our DFT code. These values leave out spin–orbit coupling, which narrows the ground state's gap by 0.27 eV.", "The study in r²SCAN has these doubts. At a charge of +1, but for the move of the valence-band top to HSE06's, holes are bound hardly more deeply than in the perfect crystal, if at all, and may lie on the host. So that charge isn't counted. Whether a charge more positive than −1 is stable isn't known, since that turns on an energy that this method can't give. The hybrid ran only on its structures, so a level beside a charge of +1 isn't settled here either.", "As the Fermi level rises through the gap, the defect's charge seems to go from +1 to −1. (+1/−1) isn't settled, and came out 0.90 eV above the valence-band top and 3.56 eV below the conduction-band bottom. It takes more than one electron at once (negative U), and there the charge 0 lies 0.19 eV higher.", "Counting from the valence-band top, the study from r²SCAN's energies, in the same gap, has (+1/−1) at 0.98 eV. Not all of that study's levels are settled.", "At a charge of −1, it has 6 O at 2.29 to 2.76 Å, where Bi had 6 O at 2.14 to 2.75 Å. At a charge of +1, it has 6 O at 2.16 to 2.37 Å, where Bi had 4 O at 2.14 to 2.32 Å.", "The remaining notes are on the crystal's structure and ground state.", "Without spin–orbit coupling, a wide gap in r²SCAN of an oxide of Bi is typically within about 10% of the measured edge of absorption."]}, "run_times": {"this_property": ["Our DFT code, r²SCAN single point (24 atoms, 24 k-points): 12 s on 4 vCPUs (AMD EPYC).", "Our DFT code, HSE06 single point with band energies (24 atoms, 18 k-points, bands at 3 k-points): 68 s on 16 vCPUs (AMD EPYC).", "Our DFT code, r²SCAN single point with band energies (24 atoms, 64 k-points, bands at 4 k-points): 22 s on 4 vCPUs (AMD EPYC).", "Our DFT code, r²SCAN DFPT Γ-point phonons, permittivity and Born charges with their ground state (24 atoms, 24 k-points, further k-points of its own for the field's response): 68 s on 16 vCPUs (AMD EPYC).", "Our DFT code, r²SCAN DFPT Γ-point phonons with their ground state (24 atoms, 120 k-points): 2.3 min on 16 vCPUs (AMD EPYC).", "pydefect, finite-size charge corrections, 17 runs: 2 to 3 s each on 4 vCPUs, summing to 40 s.", "Its runs, timed or not, include those on the perfect crystal, and the semilocal search for the defect's structures."]}}